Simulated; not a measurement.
{"formula": "MnO", "space_group": "Fm-3m", "property": "sound speeds, the Debye temperature, and rough estimates of the thermal conductivity", "method": {"name": "Christoffel's equation for sound, starting from the crystal as relaxed in r²SCAN+D4", "program": "dft", "run_in": "r²SCAN+D4", "by_quantity": ["Debye temperature, longitudinal speed of sound, transverse speed of sound: r²SCAN+D4, from the elastic constants"], "in_general": "The elastic constants, from strained cells in the ground state's own method, give the speeds and the Debye temperature. Cahill's model gives the conductivity of a glass, and Slack's formula a rough one for the crystal, with no scattering calculated and the anharmonicity guessed from Poisson's ratio. In our test on 51 measured crystals, with r²SCAN's elastic constants, Slack's was typically off by a factor of 2.6, either way. The ground state's own program gives the stresses. Our own scripts fit the elastic constants to them, and apply the published formulas."}, "structure": {"cell": {"a": 4.403}, "sites": [["Mn", "4a", 0, 0, 0], ["O", "4b", 0.5, 0.5, 0.5]], "relaxed_in": "r²SCAN+D4", "starting_structure": "a measured one from the Crystallography Open Database"}, "values": {"longitudinal_sound_speed_of_a_polycrystal_in_km/s": 6.75, "shear_sound_speed_of_a_polycrystal_in_km/s": 3.38, "Debye_mean_of_the_sound_speeds_in_km/s": 3.78, "highest_sound_speed_in_any_direction_in_km/s": 6.93, "lowest_sound_speed_in_any_direction_in_km/s": 3.03, "acoustic_impedance_of_a_polycrystal_in_MRayl": 37.3, "Debye_temperature_from_the_elastic_constants_in_K": 512, "least_lattice_thermal_conductivity_at_300_K_by_Cahill's_model_in_W/(m_K)": 1.25, "lattice_thermal_conductivity_at_300_K_by_Slack's_formula_in_W/(m_K)": 16.7}, "notes_on_the_results": {"notes": ["Sound, from the elastic constants by the DFT code's r²SCAN+D4: in a polycrystal 6.75 km/s lengthwise and 3.38 in shear, from a bulk modulus of 168 GPa, a shear modulus of 63.0 GPa and a density of 5.52 g/cm³. Its acoustic impedance is 37.3 MRayl.", "The three waves' speeds in km/s are 6.53, 3.64 and 3.64 along a. Over all directions they range from 3.03 to 6.93.", "Debye temperature: 512 K, from a mean speed of 3.78 km/s, which is over the single crystal's directions and weights the slowest waves most.", "Cahill's model gives 1.25 W/(m K) at 300 K for the conductivity that its lattice would have as a glass, which is roughly the least that it could have.", "Slack's formula gives 17 W/(m K) at 300 K, for 2 atoms in the primitive cell and a Grüneisen parameter of 2.00, which is only guessed from Poisson's ratio, 0.33. No scattering of phonons was calculated.", "A scan of these strained cells with the program dftd4 found no sharp step in D4."]}, "run_times": {"this_calculation": ["r²SCAN+D4 relaxation in a fixed cell for the elastic constants, 4 runs (4 atoms, 500 k-points, spin-polarised, 1 step): 3 to 5 s each on 16 vCPUs, summing to 15 s.", "r²SCAN+D4 relaxation in a fixed cell for the elastic constants (4 atoms, 500 k-points, spin-polarised, 1 step): 4 s on 4 vCPUs (Intel Xeon).", "dftd4, D4 dispersion coefficients under strain (4 atoms): 2 s on 4 vCPUs (AMD EPYC).", "Together these used 4.4 vCPU-minutes."]}}